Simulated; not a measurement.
{"formula": "CuFeF6", "space_group": "Fm-3m", "property": "lattice thermal conductivity", "of": {"temperature_K": 300}, "method": {"name": "harmonic phonons by finite displacements in r²SCAN+U", "program": "Our DFT code for the forces and phonopy 4.13 for the interpolation, with our own scripts for the force constants and sums", "known_error": "In our tests of r²SCAN, 11 of 136 crystals with a measured structure had an imaginary mode, and in 7 crystals whose lowest mode was at 20i to 73i cm⁻¹, VASP's lay within 9 cm⁻¹ of it."}, "notes": ["The remaining notes are on the crystal's structure and ground state.", "r²SCAN+U can choose the wrong magnetic order, or give one to a crystal that really has none."], "caution": "Some of these results are doubtful; see the notes after them.", "structure": {"cell": {"a": 7.57}, "sites": [["Cu", "4a", 0, 0, 0], ["Fe", "4b", 0.5, 0.5, 0.5], ["F", "24e", 0.2486, 0, 0]], "relaxed_in": "r²SCAN+U (U = 2.5 eV on Fe)", "starting_structure": "a calculated one from the Alexandria database"}, "values": {"conductivity_W_per_m_K": null}, "ground_state": {"method": "r²SCAN+U", "program": "our DFT code", "energy_above_hull_meV_per_atom": 19, "magnetic_order": "ferrimagnetic"}, "notes_on_the_results": {"notes": ["No conductivity was calculated, since the Boltzmann equation needs every phonon to be real.", "There are imaginary modes at 3 of the 6 wavevectors that were calculated. The lowest calculated mode is 66i cm⁻¹ at Γ. It has 100% of its kinetic energy on F. F moves furthest. So the crystal would distort at 0 K, unless zero-point motion prevents it. Heat can make such a structure stable, which harmonic phonons can't show.", "The remaining notes are on the crystal's structure and ground state.", "The crystal lies 19 meV per atom above another structure of this formula, one from our own calculations in space group R-3.", "The crystal has moments on Cu, which has no U, and in our tests on such compounds the gap in r²SCAN+U was typically a third of HSE06's."]}, "run_times": {"this_property": ["Our DFT code, r²SCAN+U single point (8 atoms, 256 k-points, spin-polarised): 10 s on 4 vCPUs (AMD EPYC).", "Our DFT code, r²SCAN+U single point, 21 runs (spin-polarised): from 12 s (8 atoms, 256 k-points) to 65 s (32 atoms, 64 k-points) on 16 vCPUs (AMD EPYC), summing to 13 min.", "Our DFT code, PBEsol+U single point, 3 runs (8 atoms, spin-polarised): from 5 s (5×5×5 k-mesh) to 8 s (8×8×8 k-mesh) on 4 vCPUs (AMD EPYC), summing to 18 s.", "Our DFT code, PBEsol+U relaxation (8 atoms, 6×6×6 k-mesh, spin-polarised, 5 steps): 12 s on 4 vCPUs (AMD EPYC).", "Our DFT code, PBEsol+U single point with band energies, 4 runs (8 atoms, 7×7×7 k-mesh, spin-polarised): from 5 s (bands at 6 k-points) to 10 s (bands at 48 k-points) on 4 vCPUs (AMD EPYC), summing to 27 s.", "Our DFT code, PBEsol+U DFPT permittivity and Born charges with their ground state (8 atoms, 6×6×6 k-mesh, further k-points of its own for the field's response, spin-polarised): 35 s on 4 vCPUs (AMD EPYC).", "phonopy, phonon spectrum and thermal properties from given force constants (8 atoms): 2 s on 4 vCPUs (AMD EPYC).", "phonopy, phonon density of states from given force constants (8 atoms): 2 s on 4 vCPUs (AMD EPYC).", "Together these used 3.5 vCPU-hours."]}}